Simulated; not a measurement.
{"formula": "YHBrCl", "space_group": "R3m", "property": "refractive index and optical absorption", "method": {"name": "r²SCAN+rVV10 by independent particles, moved to HSE06's gap, without excitons, local fields, phonons or spin–orbit coupling", "program": "dft", "known_error": "In our tests on 54 crystals with direct gaps over 1.2 eV, it missed the refractive index measured below the gap by 3% on average, while Abbe numbers were about a quarter too high, and absorption near the edge was often only half the measured."}, "notes": ["Local fields would lower the index and the absorption most for light polarised perpendicular to its layers. In our tests on four layered semiconductors, that index less the one within the layers was 0.2 to 0.6 too high, so a large birefringence may be half the real one, and a small one many times too small or of the wrong sign.", "The onsets rest on HSE06's gap, which is too narrow in such halides, and leave out excitons, which lower a real edge and so take back part of that error. In our tests on five, that gap lay from 1.5 eV under the measured edge of absorption to 0.3 above it.", "Coordinates of k are in the reciprocal axes of the conventional cell.", "The remaining notes are on the crystal's structure and ground state.", "The gap of a halide in r²SCAN+rVV10 is typically 25 to 35% too narrow, by our tests."], "caution": "Some of these results are doubtful; see the notes after them.", "values": {"refractive_index_at_long_wavelengths": 2.02, "electronic_permittivity": 4.06, "refractive_index_at_589_nm": 2.07, "refractive_index_at_589_nm_by_polarisation": {"across c": 2.1, "along c": 2.0}, "birefringence_at_long_wavelengths": 0.091, "birefringence_at_589_nm": 0.106, "abbe_number": 27, "onset_of_direct_absorption_at_1_per_μm_eV": 5.0, "onset_above_band_gap_eV": 0.01, "onset_of_direct_absorption_at_10_per_μm_eV": 5.12, "direct_absorption_at_589_nm_per_μm": 0, "efficiency_of_an_ideal_solar_cell_0.5_μm_thick_by_direct_absorption_percent": 0.0}, "structure": {"cell": {"a": 3.773, "c": 20.257}, "sites": [["Y", "3a", 0, 0, 0], ["H", "3a", 0, 0, 0.3343], ["Br", "3a", 0, 0, 0.762], ["Cl", "3a", 0, 0, 0.5813]], "relaxed_in": "r²SCAN+rVV10", "starting_structure": "a calculated one from the Alexandria database"}, "ground_state": {"method": "r²SCAN+rVV10", "program": "dft", "energy_above_hull_meV_per_atom": 2, "magnetic_order": "none"}, "notes_on_the_results": {"notes": ["Every transition is moved up by 0.61 eV, which makes the least direct gap 4.99 eV, as in HSE06. That is also its band gap.", "The transition across r²SCAN+rVV10's least direct gap, at the zone-boundary point k = (0, 0, 1.5), is forbidden or nearly so: its Kane energy 2|p|²/m is under 0.01 eV. The first transition at that point whose mean Kane energy is 1 eV or more lies 0.03 eV higher.", "Some polarisation reaches 1 per μm at 5.00 eV, and at 5.20 eV all of them do, a spread of 0.20 eV. By axis, it is first reached at 5.00 eV across c and 5.20 eV along c.", "Up to 12 eV, the mean ε₂, smoothed by 0.1 eV, has peaks of 3.0 at 5.4 eV, 6.0 at 6.7 eV, 8.3 at 7.3 eV and 7.4 at 8.6 eV.", "Spin–orbit coupling, which is left out, narrows the band gap by 0.06 eV, and may move the onsets by as much."]}, "run_times": {"this_property": ["HSE06 single point with band energies (4 atoms, 64 k-points, bands at 2 k-points): 7 s on 16 vCPUs (AMD EPYC).", "r²SCAN+rVV10 single point with independent-particle optics (4 atoms, 242 k-points, 121-point k-mesh for the optics, 35 bands, k·p interpolation between the k-points): 9 s on 4 vCPUs (AMD EPYC).", "r²SCAN+rVV10 single point with independent-particle optics (4 atoms, 242 k-points, 1 k-point for the optics, 15 empty bands): 9 s on 4 vCPUs (AMD EPYC).", "Together these used 3.1 vCPU-minutes."]}}